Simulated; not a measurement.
{"formula": "Y3MnPd12", "space_group": "P4/mmm", "property": "relaxed structure and formation energy", "method": {"name": "r²SCAN", "program": "dft", "known_error": "On magnetic metals in our tests, it missed measured formation enthalpies by 0.08 eV per atom and volumes by 2% on average. Its competing phases and elements may have used any of our builds. Put on one zero, their energies agreed within 0.13 meV per atom in nine of ten, but about one magnetic run in fifty ended in another state."}, "notes": ["A learned potential took the relaxation's first steps, and DFT finished it. No distortion of lower symmetry was looked for, except any that an order of spins or orbitals brings, so the crystal may be unstable against one.", "The hull is built from a list of measured and predicted phases of these elements, in the same method. Most of those were relaxed by a learned potential and then loosely by DFT, which in a few left the potential's cell as it was.", "In our tests the cohesive energies of 22 transition metals missed by 0.4 eV per atom on average, and a compound carries its elements' errors in proportion.", "The states at the Fermi level are averaged over about 0.1 eV.", "A label such as Y1 counts that element's sites, in the structure's order.", "The formation energy is relative to hcp Y (ferromagnetic in r²SCAN, unlike the real metal; the moments lower that metal by about 40 meV per Y atom), antiferromagnetic δ-Mn (lower in r²SCAN than its usual form) and fcc Pd (ferromagnetic in r²SCAN, unlike the real metal; the moments lower that metal by about 10 meV per Pd atom).", "Our list of phases has no other structure of this formula, so none was compared.", "r²SCAN can give a metal moments that are too large, or that the real one lacks, and can choose the wrong order."], "caution": "Some of these results are doubtful; see the notes after them.", "values": {"formation_energy_eV_per_atom": -0.738, "energy_above_hull_meV_per_atom": 15, "cohesive_energy_eV_per_atom": 4.79, "band_gap_eV": 0.0, "states_at_fermi_level_per_eV_per_atom": 0.56, "unenhanced_sommerfeld_coefficient_mJ_per_K2_per_mol_of_atoms": 1.32, "density_g_per_cm3": 9.99, "volume_Å3_per_atom": 16.61, "magnetic_order": "antiferromagnetic", "kind_of_order_is_decided_in_this_method": false, "net_moment_μB_per_formula_unit": 0.0, "dimensions_of_bonding": 3, "is_polar": false, "nearest_neighbours_Å": {"Mn–Pd": 2.74, "Pd–Pd": 2.74, "Y–Pd": 2.88}, "neighbours": {"Y1 and Y2": "12 Pd at 2.88 to 2.90 Å [cuboctahedron]", "Mn": "12 Pd (8 at 2.74 and 4 at 2.88 Å) [cuboctahedron]", "Pd1, Pd3 and Pd4": "4 Y at 2.88 to 2.90 Å and 8 Pd at 2.88 to 2.90 Å [cuboctahedron]", "Pd2": "8 Pd at 2.74 Å and 4 Mn at 2.88 Å [cuboctahedron]", "Pd5": "2 Mn at 2.74 Å, 8 Pd (2 at 2.74, 4 at 2.88 and 2 at 2.90 Å) and 2 Y at 2.90 Å [cuboctahedron]"}, "shortest_distances_of_other_pairs_Å": {"Y–Mn": 3.9}, "lowest_mixture_of_other_formulas": [{"formula": "YPd3", "space_group": "Pm-3m", "share_of_atoms": 0.75, "formation_energy_eV_per_atom": -0.883, "structure_is_from": "the Materials Project"}, {"formula": "MnPd3", "space_group": "I4/mmm", "share_of_atoms": 0.25, "formation_energy_eV_per_atom": -0.364, "structure_is_from": "the Materials Project"}], "energy_above_that_mixture_meV_per_atom": 15}, "structure": {"cell": {"a": 4.069, "c": 16.053}, "sites": [["Y", "1a", 0, 0, 0], ["Y", "2g", 0, 0, 0.2569], ["Mn", "1b", 0, 0, 0.5], ["Pd", "1c", 0.5, 0.5, 0], ["Pd", "1d", 0.5, 0.5, 0.5], ["Pd", "2h", 0.5, 0.5, 0.2563], ["Pd", "4i", 0, 0.5, 0.1282], ["Pd", "4i", 0, 0.5, 0.3852]], "relaxed_in": "r²SCAN", "before_relaxation": {"source": "a calculated one from the Alexandria database", "space_group": "P4/mmm", "cell": {"a": 4.094, "c": 16.239}, "sites": [["Y", "1a", 0, 0, 0], ["Y", "2g", 0, 0, 0.2571], ["Mn", "1b", 0, 0, 0.5], ["Pd", "1c", 0.5, 0.5, 0], ["Pd", "1d", 0.5, 0.5, 0.5], ["Pd", "2h", 0.5, 0.5, 0.2571], ["Pd", "4i", 0, 0.5, 0.1285], ["Pd", "4i", 0, 0.5, 0.386]]}}, "notes_on_the_results": {"notes": ["The magnetic order is undecided, since the lowest states are too close to rank with confidence."]}, "run_times": {"relaxation_and_ground_state": ["The learned potential PET-OMat, first guess at the structure, which DFT may not use (16 atoms): 8 s on 4 vCPUs (AMD EPYC).", "r²SCAN single point (16 atoms, 32 k-points, spin-polarised): 28 s on 4 vCPUs (Intel Xeon).", "r²SCAN single point, 12 runs (spin-polarised): from 10 s (16 atoms, 200 k-points, light settings) to 98 s (64 atoms, 50 k-points, light settings) on 16 vCPUs, summing to 7.0 min.", "r²SCAN relaxation (16 atoms, 243 k-points, spin-polarised, 6 steps): 25 s on 16 vCPUs (AMD EPYC).", "r²SCAN single point with band energies (32 atoms, 512 k-points, bands at 77 k-points, spin-polarised): 2.4 min on 16 vCPUs (Intel Xeon).", "Together these used 2.7 vCPU-hours."]}}